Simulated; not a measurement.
{"formula": "Pb2In3PaSe6", "space_group": "C2/m", "property": "orbital make-up of the electronic states", "method": {"name": "r²SCAN+rVV10, with Löwdin's projections of the states", "program": "our DFT code", "known_error": "In our tests on 61 crystals, our DFT code and VASP agreed within 0.05 eV on a centre and 1 point on a share nine times in ten, but another choice of orbitals often changes a share by 10 to 60% of itself, and typically moves a centre by 0.1 eV, or by 0.3 for an early metal's d and 0.7 for a metal's p."}, "notes": ["Our DFT code projects the states on free atoms' orbitals, made orthogonal by Löwdin's method, and our own script averages over energy, so counts and shares are approximate.", "A shell's centre is the mean energy of the middle 80% of its filled states, over all its element's atoms, and its marks are the means around their 10% and 90% points. Its count includes its share of the bonds, so a formally empty shell has one too.", "Energies are from the valence-band top, and states are counted down to −12 eV, or −17 for Pb 6s, Pb 6p, In 5s, In 5p, Pa 6d and Se 4p. A shell may have gaps between its marks, so its centre is a mean and needn't be a level. Weight in a distant band can pull a mark far out, and the centre too.", "In reality the 5f states of Pa are much changed by spin–orbit coupling and by correlation, which are left out, so their figures are only a rough guide.", "The shares of the highest filled and the lowest empty state are means over any states that are degenerate with them. Those within 0.3 eV can differ, since a flatter band nearby can outweigh that state.", "The rest of the states lies in shells that aren't named, such as most elements' outer s, or in no orbital, as between the atoms. Most metals' empty p shells aren't projected on, so their neighbours' counts and shares take in part of that weight.", "The d shell of Pa is wide enough to take in part of the neighbours' states, so its weight in the filled states can be too high.", "These states are calculated without spin–orbit coupling, which would split In 5p, Pb 6p and Se 4p.", "The remaining notes are on the crystal's structure and ground state.", "Few compounds of Pa have been made, so a missing competing phase is likelier than usual.", "With spin–orbit coupling a gap in r²SCAN+rVV10 is usually too narrow, so it needn't be nearer the real one than the gap without."], "caution": "The crystal's structure or ground state is in some doubt; see the notes after the results.", "values": {"filled_shells": {"Pb 6s": {"electrons_per_atom": 1.9, "centre_eV": -7.45, "lower_mark_eV": -9.3, "upper_mark_eV": -1.6}, "Pb 6p": {"electrons_per_atom": 1.6, "centre_eV": null, "lower_mark_eV": null, "upper_mark_eV": -1.5}, "In 5s": {"electrons_per_atom": 1.8, "centre_eV": -3.04, "lower_mark_eV": -5.2, "upper_mark_eV": -0.4}, "In 5p": {"electrons_per_atom": 1.0, "centre_eV": null, "lower_mark_eV": null, "upper_mark_eV": -1.6}, "Pa 6d": {"electrons_per_atom": 2.8, "centre_eV": null, "lower_mark_eV": null, "upper_mark_eV": -0.6}, "Pa 5f": {"electrons_per_atom": 1.6, "centre_eV": -1.41, "lower_mark_eV": -3.0, "upper_mark_eV": -0.3}, "Se 4p": {"electrons_per_atom": 4.4, "centre_eV": -2.61, "lower_mark_eV": -4.7, "upper_mark_eV": -1.1}}, "shares_within_0.3_eV_of_the_valence_band_top_percent": {"Se 4p": 35, "In 5s": 32, "Pa 5f": 20, "Pa 6d": 5, "Pb 6p": 2, "In 5p": 1, "Pb 6s": 1, "the rest": 4}, "shares_within_0.3_eV_of_the_conduction_band_bottom_percent": {"Pa 5f": 89, "Pb 6p": 4, "In 5p": 3, "Se 4p": 2, "the rest": 1}, "shares_of_the_highest_filled_state_percent": {"Pa 5f": 38, "Se 4p": 31, "In 5s": 24, "Pb 6p": 2, "In 5p": 1, "the rest": 5}, "shares_of_the_lowest_empty_state_percent": {"Pa 5f": 83, "Pb 6p": 6, "In 5p": 5, "Se 4p": 3, "the rest": 3}}, "structure": {"cell": {"a": 7.471, "b": 12.769, "c": 7.799, "beta": 107.89}, "sites": [["Pb", "4g", 0, 0.1667, 0], ["In", "2c", 0, 0, 0.5], ["In", "4h", 0, 0.3315, 0.5], ["Pa", "2b", 0, 0.5, 0], ["Se", "4i", 0.275, 0, 0.2315], ["Se", "8j", 0.2238, 0.3477, 0.2181]], "relaxed_in": "r²SCAN+rVV10", "starting_structure": "a calculated one from the Alexandria database"}, "ground_state": {"method": "r²SCAN+rVV10", "program": "our DFT code", "energy_above_hull_meV_per_atom": 41, "magnetic_order": "none"}, "notes_on_the_results": {"notes": ["Part of Pb 6p lies far down, among the s bands, which pull its lower mark down to −11.4 eV, and can pull its centre too, which comes out at −3.86 eV, so neither is given as a value.", "Part of In 5p lies far down, among the s bands, which pull its lower mark down to −12.7 eV, and can pull its centre too, which comes out at −4.40 eV, so neither is given as a value.", "Part of Pa 6d lies far down, among the s bands, which pull its lower mark down to −12.8 eV, and can pull its centre too, which comes out at −4.29 eV, so neither is given as a value.", "The remaining notes are on the crystal's structure and ground state.", "Spin–orbit coupling narrows the gap in r²SCAN+rVV10 little, if at all. In our tests on such compounds of Pb, Bi or Po, that gap was typically 20 to 30% narrower than HSE06's, which may itself be too wide."]}, "run_times": {"this_property": ["Our DFT code, r²SCAN+rVV10 single point with density of states (12 atoms, 4×4×4 k-mesh, 648-point k-mesh for the density of states): 77 s on 16 vCPUs (Intel Xeon)."]}}